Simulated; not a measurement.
{"formula": "Tl3PaV2Te6", "space_group": "C2/m", "property": "refractive index and optical absorption", "method": {"name": "r²SCAN+rVV10 by independent particles, moved to HSE06's gap, without excitons, local fields, phonons or spin–orbit coupling", "program": "dft", "known_error": "We have no test on magnets, and in our tests on 54 other crystals with direct gaps over 1.2 eV, it missed the refractive index measured below the gap by 3% on average."}, "notes": ["Spin–orbit coupling, which is left out, splits a partly filled f shell, and may change the gap and this spectrum markedly.", "HSE06 can open a false gap in a magnetic chalcogenide, pnictide or intermetallic compound of V, Cr, Fe, Co or Ni that is really a metal, or make a real gap far too wide: in one of our tests three times the measured one.", "The onsets share the error of HSE06's gap. We have no test on such magnets, and in our tests on four magnetic dioxides of actinides HSE06 missed the measured gap by 0.3 eV on average.", "Coordinates of k are in the reciprocal axes of the conventional cell.", "The remaining notes are on the crystal's structure and ground state.", "Few compounds of Pa have been made, so a missing competing phase is likelier than usual.", "A partly filled 5f shell has several states in r²SCAN, and a calculation can end in one that is up to 0.1 eV per atom above the lowest, with another gap and another ranking of the magnetic orders.", "With moments on an open 5f shell, the gap in r²SCAN+rVV10 was typically one to two thirds of HSE06's in our tests, both without spin–orbit coupling, which may narrow them.", "r²SCAN+rVV10 can choose the wrong magnetic order, or give one to a crystal that really has none."], "caution": "The crystal's structure or ground state is in some doubt; see the notes after the results.", "values": {"refractive_index_at_long_wavelengths": 3.28, "electronic_permittivity": 10.8, "refractive_index_at_589_nm": 3.6, "refractive_index_at_589_nm_by_polarisation": {"along b": 3.66, "at 19° from c": 3.54, "at 36° from a": 3.61}, "birefringence_at_long_wavelengths": 0.017, "birefringence_at_589_nm": 0.124, "abbe_number": null, "onset_of_direct_absorption_at_1_per_μm_eV": 1.59, "onset_above_band_gap_eV": 0.64, "onset_of_direct_absorption_at_10_per_μm_eV": 1.78, "direct_absorption_at_589_nm_per_μm": 23, "efficiency_of_an_ideal_solar_cell_0.5_μm_thick_by_direct_absorption_percent": 16.4}, "structure": {"cell": {"a": 7.219, "b": 12.467, "c": 8.512, "beta": 106.44}, "sites": [["Tl", "2a", 0, 0, 0], ["Tl", "4g", 0, 0.3407, 0], ["Pa", "2d", 0, 0.5, 0.5], ["V", "4h", 0, 0.1679, 0.5], ["Te", "4i", 0.2155, 0, 0.6983], ["Te", "8j", 0.2427, 0.3254, 0.704]], "relaxed_in": "r²SCAN+rVV10", "starting_structure": "a calculated one from the Alexandria database"}, "ground_state": {"method": "r²SCAN+rVV10", "program": "dft", "energy_above_hull_meV_per_atom": 0, "magnetic_order": "ferromagnetic"}, "notes_on_the_results": {"notes": ["Every transition is moved up by 0.74 eV, which makes the least direct gap 1.37 eV, as in HSE06. The band gap in HSE06 is 0.94 eV, and without a phonon or the flip of a spin nothing is absorbed between the two.", "The transition across r²SCAN+rVV10's least direct gap, at a point near k = (0.05, 0.44, −0.05), is forbidden or nearly so: its Kane energy 2|p|²/m is under 0.01 eV. The first transition at that point whose mean Kane energy is 1 eV or more lies 2.32 eV higher.", "The polarisations' onsets lie close together: their spread, from where one reaches 1 per μm to where all do, is 0.04 eV.", "Up to 8 eV, the mean ε₂, smoothed by 0.1 eV, has peaks of 7.2 at 2.1 eV and 19 at 4.9 eV.", "Light of 589 nm lies above the direct gap, so the index there is the real part of a complex one, which we haven't tested and which can change fast with the wavelength. The mean index doesn't rise from 656 nm to 486, where it is 3.97 and 3.55, so it has no Abbe number.", "Sunlight (AM1.5G) offers 51.5 mA/cm² above the band gap of 0.94 eV, of which a film 500 nm thick on a mirror, with no reflection at its front, absorbs 28.0 by direct transitions. With only the radiative loss of a perfect absorber with that gap, a film's efficiency would be 16.4%. That is as uncertain as the absorption near the edge.", "The shift exceeds the gap that it corrects, so the strength of the absorption near the edge is uncertain. Where that absorption is strong, the index is uncertain too, even at long wavelengths. In a magnet one shift for all transitions is crude, and those within an ion's own shell, which colour many such crystals, are missing. With Tl and Pa, spin–orbit coupling could lower the edge by anything from almost nothing to about 1.2 eV, and no value from this spectrum is corrected for that. If p, d or f levels of Tl, Pa and Te form a band edge, spin–orbit coupling mixes them, which can brighten a weak or forbidden transition, though not one that parity forbids. r²SCAN+rVV10 misplaces the f levels of Pa, so the transitions from or to them are unreliable.", "The remaining notes are on the crystal's structure and ground state.", "The ground state's moments on protactinium are the spins alone, without the orbital moments that spin–orbit coupling brings. The real moments on protactinium, and their order, may be quite different, or they may vanish."]}, "run_times": {"this_property": ["HSE06 single point with band energies, 2 runs (12 atoms, 3×3×3 k-mesh, bands at 8 k-points, spin-polarised): 12 min each on 16 vCPUs (Intel Xeon).", "PBEsol+U single point, 3 runs (12 atoms, 8 k-points, spin-polarised): 13 to 66 s each on 4 vCPUs (Intel Xeon), summing to 1.8 min.", "PBEsol+U search for the lowest filling of the orbitals (12 atoms, 8 k-points, spin-polarised, light settings): 1.8 min on 4 vCPUs (Intel Xeon).", "r²SCAN+rVV10 single point with independent-particle optics, 2 runs (12 atoms, 100 k-points, spin-polarised): 67 s (1 k-point for the optics, 42 empty bands) and 12 min (87 empty bands, k·p interpolation between the k-points) on 16 vCPUs (Intel Xeon).", "Together these used 10 vCPU-hours."]}}